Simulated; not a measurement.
{"formula": "KCmGeS4", "space_group": "P2_1", "property": "band gap", "method": {"name": "HSE06, without phonons or spin–orbit coupling, but for the values that name the coupling", "program": "dft", "known_error": "We have no test on such magnets, and in our tests on four magnetic dioxides of actinides HSE06 missed the measured gap by 0.3 eV on average."}, "notes": ["That is with the moments along c, and is only an estimate, since a magnet's band edges may be other states in the two methods.", "Coordinates of k are in the reciprocal axes of the conventional cell.", "The remaining notes are on the crystal's structure and ground state.", "Nearly all the compounds of Cm from which the hull is built are copies of like elements' compounds, so a missing competing phase is likelier than usual.", "r²SCAN+rVV10 can choose the wrong magnetic order, or give one to a crystal that really has none."], "structure": {"cell": {"a": 6.538, "b": 6.676, "c": 8.539, "beta": 107.76}, "sites": [["K", "2a", 0.2354, 0, 0.4361], ["Cm", "2a", 0.27, 0.0144, 0.9469], ["Ge", "2a", 0.28, 0.4812, 0.1816], ["S", "2a", 0.0754, 0.4244, 0.9261], ["S", "2a", 0.0803, 0.4788, 0.3445], ["S", "2a", 0.4736, 0.742, 0.7726], ["S", "2a", 0.4838, 0.7518, 0.2115]], "relaxed_in": "r²SCAN+rVV10", "starting_structure": "a guess, made by putting other elements into another crystal's structure, with its cell estimated from like compounds, by learned potentials and a fit to DFT's volumes"}, "values": {"band_gap_eV": 3.43, "gap_type": "indirect", "valence_top_at": "Γ", "conduction_bottom_at": "zone-boundary point k = (0.5, 0, 0)", "least_direct_gap_eV": 3.54, "least_direct_gap_at": "Γ", "band_gap_with_spin_orbit_eV": 3.36}, "ground_state": {"method": "r²SCAN+rVV10", "program": "dft", "energy_above_hull_meV_per_atom": 0, "band_gap_eV": 2.74, "band_gap_with_spin_orbit_eV": 2.67, "magnetic_order": "antiferromagnetic"}, "notes_on_the_results": {"notes": ["The gap with spin–orbit coupling is HSE06's, less the 0.07 eV that the coupling takes from the gap in r²SCAN+rVV10 on this structure."]}, "run_times": {"this_property": ["HSE06 single point with band energies (14 atoms, 24 k-points, bands at 4 k-points, spin-polarised): 8.0 min on 16 vCPUs (Intel Xeon)."]}}